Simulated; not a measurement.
{"formula": "Ni9Cu2Ga", "space_group": "P4/mmm", "property": "magnetic ground state among collinear orders", "method": {"name": "r²SCAN", "program": "dft", "known_error": "On metals of V to Ni other than oxides and halides in our tests, it told rightly whether a magnet has a net moment or is an antiferromagnet in 82 of 96, made strong magnets' net moments 14% too large on average, and gave moments to 13 of 22 that have no magnetic order. Its competing phases and elements may have used any of our builds. Put on one zero, their energies agreed within 0.13 meV per atom in nine of ten, but about one magnetic run in fifty ended in another state."}, "notes": ["The moments are spins alone, and a site's is that within a sphere whose radius is about 0.4 of its atom's shortest bond.", "A label such as Ni1 counts that element's sites, in the structure's order.", "Moments that are too large can reverse the polarisation's sign, as they do in iron.", "In our tests r²SCAN made most magnetic metals' net moments too large, a few by over half. A weak moment can be several times too large, and even a large one may not be real."], "caution": "Some of these results are doubtful; see the notes after them.", "structure": {"cell": {"a": 3.514, "c": 10.516}, "sites": [["Ni", "1a", 0, 0, 0], ["Ni", "2e", 0, 0.5, 0.5], ["Ni", "2g", 0, 0, 0.3344], ["Ni", "4i", 0, 0.5, 0.1691], ["Cu", "2h", 0.5, 0.5, 0.3351], ["Ga", "1c", 0.5, 0.5, 0]], "relaxed_in": "r²SCAN", "starting_structure": "a calculated one from the Alexandria database"}, "values": {"magnetic_order": "ferromagnetic", "kind_of_order_is_decided_in_this_method": true, "net_moment_μB_per_formula_unit": 4.55, "magnetisation_T": 0.41, "site_moments_μB": {"Ni1": 0.44, "Ni2": 0.63, "Ni3": 0.62, "Ni4": 0.5, "Cu": 0.03}, "spin_polarisation_at_fermi_level_percent": -47, "list_of_orders": [{"order": "parallel spins", "energy_meV_per_magnetic_atom": 0}, {"order": "spins opposed in none of the Ni3–Ni4 pairs at 2.47 Å and all of the Ni3–Ni3 pairs at 3.48 Å (0.5 μB on only 2/3 of the Ni)", "energy_meV_per_magnetic_atom": 24}, {"order": "spins opposed in all of the Ni3–Ni4 pairs at 2.47 Å, none of the Ni2–Ni3 pairs at 2.47 Å and none of the Ni3–Ni3 pairs at 3.48 Å (0.3 to 0.7 μB on Ni)", "energy_meV_per_magnetic_atom": 24}]}, "ground_state": {"method": "r²SCAN", "program": "dft", "energy_above_hull_meV_per_atom": 42}, "notes_on_the_results": {"notes": ["By their coarse meshes of k-points, the list's energies can be several meV off.", "The polarisation is averaged over about 0.1 eV, and is negative since it favours the minority spin.", "This is the lowest state found from 19 collinear starts. The list's distances and energies, per Ni, are from rougher runs with fewer k-points, on the structure relaxed from parallel spins. With the two compared states relaxed and with the full k-points, the best other state (spins opposed in all of the Ni3–Ni4 pairs at 2.47 Å, none of Ni2–Ni3 at 2.47 Å and none of Ni3–Ni3 at 3.48 Å) lies 24 meV per Ni higher. The list leaves out further states, from +24 up."]}}